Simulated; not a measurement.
{"material": "amorphous SiO₂/largely crystalline HfO₂ with an oxide layer of 50% Hg and 50% Mo", "family": "dipole layers between amorphous silica and largely crystalline hafnia", "design": {"dopant": "Mo", "codopant": "Hg", "share": 50}, "added_cations_1e14_per_cm2": {"Hg": 3.63, "Mo": 3.63}, "method": "Learned potentials made this structure. NEP89 quenched the two films, and PET-MAD relaxed them, and then, with every mass set to 25 u, melted the middle of the stack at 5000 K, held it at 3200 K for 4.5 ps, cooled it to 1400 K in 9 ps and then to 100 K, and relaxed it. r²SCAN at 500 eV (PAW, Γ point, dipole correction) then relaxed it for up to 12 steps, towards 0.12 eV/Å. Atoms tagged 0 stayed where the potentials put them, and those tagged 2 moved as one body. The undoped stacks' and crystalline oxides' values were calculated beforehand in the DFT code, with the same PAW files. A threshold shift is the vacuum step of a blank, which is the same stack with a layer of HfO₂, less this stack's.", "check_against_measurements": "This method missed its check: for six elements, differences between mean shifts were 0.32 V off, where 0.25 was allowed and predicting no change gives 0.44. That supports a large change's direction, and not its size. The other quantities are unchecked. No measured shift was compared for Hg. No measured shift was compared for Mo.", "limits": "There is no silicon channel, gate metal or fixed charge, and the layer was put at the interface by hand. The potentials have no explicit long-range electrostatics. PET-MAD's energies favour large dipoles more than r²SCAN's do, so it probably exaggerates differences between layers. The slab's free faces can set its gap. The melt's height is fixed by an assumed volume for each oxide, which the added thickness mostly repeats.", "note": "This is one small glass. Its step scatters from glass to glass by 0.6 to 1.2 V, depending on the layer, so only the mean of many is a prediction. A state's shares are as the DFT code divides it among the atoms, and another division would give other shares.", "zero_of_the_shifts": "The blank only adds HfO₂ to HfO₂, which should shift nothing, yet its vacuum step lies 0.26 ± 0.05 V from that of the stack with no layer, for an unknown cause. So the zero of these shifts is unsure by about that much, and those from the blank were mostly more negative than the measured ones.", "threshold_shift_of_all_cells_V": {"mean": -0.669, "standard_error": 0.073, "cells": 98, "mean_from_the_stack_with_no_layer": -0.416}, "r2SCAN": {"vacuum_step_hafnia_less_silica_eV": -0.452, "slab_gap_eV": 2.213, "highest_filled_state_shares": {"O": 0.93, "Si": 0.0, "Hf": 0.06, "Hg": 0.0, "Mo": 0.0}, "lowest_empty_state_shares": {"O": 0.4, "Si": 0.0, "Hf": 0.07, "Hg": 0.01, "Mo": 0.52}, "threshold_shift_V": -0.524, "largest_force_left_eV_per_angstrom": 0.919, "dopants": {"Hg": {"effective_coordination_number": 2.08, "oxygen_bond_angstrom": 2.029, "share_of_its_oxygens_on_Si": 0.25, "share_of_its_oxygens_on_Hf": 0.5}, "Mo": {"effective_coordination_number": 4.13, "oxygen_bond_angstrom": 1.799, "share_of_its_oxygens_on_Si": 0.12, "share_of_its_oxygens_on_Hf": 0.71}}, "Si_O_Si_bridges": 44, "oxygens_on_one_Si": 8, "O_O_bonds": 0}, "structure_from_the_learned_potentials": {"cell_angstrom": [10.5, 10.5, 30.0], "elements": "O O O O O O Si O Si Si Si O O O O O Si Si Si O O O O O O Si Si Si O O O Si O O O O Si O O O O Si O O O O Si Si O O Si Si O O Si O O O O O Si Si Si Si O O O Si O O O Si O O Hf O O Hf O Hf O O O Hf O Hf O O O O Hf O Hf Hf Hf Hf O O O O O O Hf O O O Hf O Hf O O O O Hf O O Hf Hf O O O Hf O O Hf O Hf O O O Hf Hf O O O Hf Hf O O O O Hf O O O O Hg Mo O Mo O O O O O O O O O Hg O O Mo Hg O O Mo Hg", "tags": "101110011011010001010010011000100001011110010000100011110011111001010101211122122221221112212111211211222111121122221212211221122111221221112221111111111111111111111111", "positions_angstrom": [[7.878, 2.832, 9.452], [5.072, 6.774, 6.495], [5.802, 6.033, 9.785], [7.406, 0.617, 13.007], [1.311, 8.023, 11.992], [7.881, 7.636, 6.158], [1.552, 8.604, 6.5], [8.075, 4.751, 15.732], [4.465, 5.187, 9.658], [4.148, 9.952, 6.333], [8.12, 6.183, 11.991], [5.35, 8.635, 10.524], [2.979, 3.093, 6.402], [2.022, 1.631, 14.384], [3.766, 5.393, 8.225], [9.77, 1.144, 8.59], [4.413, 2.364, 6.634], [4.021, 5.636, 15.044], [8.202, 1.289, 8.993], [4.851, 3.666, 9.924], [1.189, 4.68, 7.984], [5.832, 3.13, 6.326], [2.536, 10.192, 12.391], [2.469, 7.542, 7.365], [9.342, 5.638, 5.437], [0.734, 6.565, 11.61], [6.902, 4.952, 14.647], [9.357, 4.074, 5.883], [6.7, 7.83, 8.349], [0.802, 9.751, 7.364], [0.901, 6.59, 9.992], [0.252, 5.694, 8.845], [4.373, 0.968, 5.785], [9.897, 6.681, 7.845], [2.63, 5.498, 5.902], [7.58, 7.395, 11.028], [3.447, 0.871, 8.787], [7.421, 6.005, 13.456], [0.907, 9.916, 10.032], [5.954, 2.075, 11.578], [8.749, 2.496, 11.665], [7.42, 2.819, 6.606], [1.883, 1.278, 8.604], [3.478, 3.265, 12.04], [0.444, 3.66, 5.796], [4.423, 2.023, 8.222], [1.805, 4.212, 6.527], [0.62, 0.262, 8.603], [5.609, 5.662, 15.335], [3.784, 10.035, 7.925], [9.432, 7.019, 6.304], [6.34, 7.835, 6.772], [8.936, 8.208, 14.833], [9.888, 4.567, 9.779], [6.363, 7.529, 9.904], [3.489, 5.652, 10.851], [8.34, 2.939, 5.197], [7.462, 1.465, 7.539], [1.492, 5.292, 12.307], [3.811, 1.136, 10.379], [4.51, 2.5, 10.979], [8.694, 3.727, 10.497], [3.065, 4.86, 12.195], [3.541, 6.37, 6.95], [8.438, 3.956, 7.282], [7.686, 0.438, 10.271], [2.795, 9.296, 5.628], [7.453, 1.424, 11.606], [5.598, 9.187, 6.208], [7.783, 4.814, 11.235], [0.24, 7.899, 5.761], [1.134, 9.612, 11.639], [7.774, 3.205, 22.784], [6.405, 1.904, 16.69], [7.789, 6.708, 20.64], [3.578, 7.206, 18.8], [7.773, 10.206, 22.785], [3.935, 1.451, 23.282], [8.694, 10.006, 18.867], [1.27, 6.7, 24.377], [7.817, 1.453, 24.742], [10.302, 6.702, 22.983], [10.301, 3.202, 22.985], [3.23, 3.208, 20.504], [2.564, 4.951, 24.753], [1.27, 3.2, 24.377], [6.606, 5.228, 20.276], [0.962, 8.483, 17.505], [8.483, 1.44, 21.102], [7.817, 4.952, 24.74], [6.524, 3.199, 24.371], [7.281, 7.596, 16.96], [9.187, 4.951, 23.269], [10.438, 5.3, 19.56], [6.699, 1.649, 14.647], [2.484, 10.407, 20.61], [0.124, 1.45, 24.797], [9.126, 5.023, 21.111], [1.753, 1.823, 19.941], [5.377, 1.45, 24.803], [4.766, 0.857, 14.195], [3.225, 3.505, 18.371], [1.27, 10.199, 24.377], [0.123, 4.952, 24.799], [2.523, 6.704, 22.796], [0.914, 7.13, 20.049], [4.91, 8.873, 19.12], [5.222, 2.924, 20.212], [9.536, 3.499, 16.395], [10.3, 10.2, 22.986], [7.521, 2.475, 18.997], [3.749, 1.345, 21.271], [5.048, 10.2, 22.99], [6.524, 6.699, 24.37], [2.564, 1.454, 24.754], [5.377, 8.449, 24.802], [10.289, 8.581, 19.081], [9.187, 1.451, 23.27], [8.963, 8.499, 21.142], [2.522, 3.205, 22.794], [7.774, 6.704, 22.784], [2.768, 6.589, 20.58], [1.637, 4.672, 20.384], [2.565, 8.453, 24.751], [3.936, 8.45, 23.28], [6.474, 8.288, 20.392], [7.686, 9.983, 20.626], [5.377, 4.95, 24.802], [7.816, 8.452, 24.739], [6.29, 0.076, 19.131], [2.925, 8.257, 17.052], [6.943, 3.382, 20.724], [0.123, 8.449, 24.799], [5.048, 3.2, 22.99], [3.929, 5.047, 21.212], [6.524, 10.199, 24.372], [9.188, 8.45, 23.269], [6.411, 3.499, 14.102], [3.369, 4.25, 15.668], [3.624, 8.509, 21.082], [5.048, 6.699, 22.988], [3.935, 4.95, 23.281], [2.522, 10.206, 22.795], [9.61, 4.007, 18.309], [1.424, 5.435, 17.82], [8.718, 2.208, 14.921], [5.585, 8.639, 12.5], [2.173, 4.042, 17.068], [7.389, 10.319, 16.011], [3.047, 0.324, 14.076], [3.842, 5.523, 13.438], [9.06, 6.843, 19.075], [0.393, 4.729, 15.524], [2.743, 9.642, 15.336], [3.187, 6.827, 15.709], [1.064, 2.699, 16.821], [3.249, 9.932, 18.85], [10.379, 10.205, 12.404], [4.877, 8.798, 17.184], [9.877, 0.972, 13.836], [9.71, 6.438, 12.178], [5.918, 8.392, 14.444], [7.327, 8.567, 15.591], [10.079, 6.534, 15.206], [9.101, 1.483, 17.299], [0.641, 9.88, 20.269], [7.489, 1.107, 17.892], [10.268, 1.846, 20.138]]}, "structure_after_r2SCAN": {"cell_angstrom": [10.5, 10.5, 30.0], "elements": "O O O O O O Si O Si Si Si O O O O O Si Si Si O O O O O O Si Si Si O O O Si O O O O Si O O O O Si O O O O Si Si O O Si Si O O Si O O O O O Si Si Si Si O O O Si O O O Si O O Hf O O Hf O Hf O O O Hf O Hf O O O O Hf O Hf Hf Hf Hf O O O O O O Hf O O O Hf O Hf O O O O Hf O O Hf Hf O O O Hf O O Hf O Hf O O O Hf Hf O O O Hf Hf O O O O Hf O O O O Hg Mo O Mo O O O O O O O O O Hg O O Mo Hg O O Mo Hg", "tags": "101110011011010001010010011000100001011110010000100011110011111001010101211122122221221112212111211211222111121122221212211221122111221221112221111111111111111111111111", "positions_angstrom": [[7.881, 2.845, 9.435], [5.072, 6.774, 6.495], [5.787, 6.085, 9.827], [7.334, 0.69, 13.016], [1.308, 8.078, 11.972], [7.881, 7.636, 6.158], [1.552, 8.604, 6.5], [7.93, 5.013, 15.6], [4.47, 5.223, 9.651], [4.148, 9.952, 6.333], [8.121, 6.274, 11.928], [5.383, 8.687, 10.537], [2.979, 3.093, 6.402], [1.864, 1.961, 14.155], [3.766, 5.393, 8.225], [9.77, 1.144, 8.59], [4.413, 2.364, 6.634], [3.934, 5.965, 14.899], [8.202, 1.289, 8.993], [4.863, 3.701, 9.89], [1.189, 4.68, 7.984], [5.832, 3.13, 6.326], [2.441, 10.358, 12.301], [2.469, 7.542, 7.365], [9.342, 5.638, 5.437], [0.722, 6.617, 11.614], [6.765, 5.231, 14.524], [9.357, 4.074, 5.883], [6.7, 7.83, 8.349], [0.802, 9.751, 7.364], [0.872, 6.61, 9.989], [0.252, 5.694, 8.845], [4.373, 0.968, 5.785], [9.897, 6.681, 7.845], [2.63, 5.498, 5.902], [7.652, 7.459, 10.918], [3.447, 0.871, 8.787], [7.291, 6.257, 13.325], [0.822, 9.96, 10.054], [5.958, 2.14, 11.547], [8.741, 2.504, 11.636], [7.42, 2.819, 6.606], [1.883, 1.278, 8.604], [3.501, 3.356, 12.022], [0.444, 3.66, 5.796], [4.423, 2.023, 8.222], [1.805, 4.212, 6.527], [0.62, 0.262, 8.603], [5.514, 5.992, 15.255], [3.784, 10.035, 7.925], [9.432, 7.019, 6.304], [6.34, 7.835, 6.772], [8.082, 8.285, 15.519], [9.893, 4.56, 9.763], [6.368, 7.577, 9.911], [3.426, 5.686, 10.768], [8.34, 2.939, 5.197], [7.462, 1.465, 7.539], [1.479, 5.333, 12.289], [3.815, 1.187, 10.371], [4.511, 2.56, 10.963], [8.687, 3.744, 10.494], [3.057, 4.95, 12.151], [3.541, 6.37, 6.95], [8.438, 3.956, 7.282], [7.666, 0.45, 10.265], [2.795, 9.296, 5.628], [7.432, 1.44, 11.599], [5.598, 9.187, 6.208], [7.809, 4.857, 11.235], [0.24, 7.899, 5.761], [1.054, 9.666, 11.664], [7.647, 3.858, 22.6], [6.348, 2.45, 16.491], [7.659, 7.361, 20.43], [3.467, 7.759, 18.608], [7.646, 10.86, 22.601], [3.808, 2.105, 23.098], [8.569, 10.59, 18.727], [1.143, 7.354, 24.193], [7.69, 2.107, 24.558], [10.175, 7.356, 22.799], [10.174, 3.856, 22.801], [3.12, 3.84, 20.308], [2.438, 5.604, 24.569], [1.143, 3.854, 24.193], [6.476, 5.885, 20.098], [0.813, 8.984, 17.314], [8.39, 2.088, 20.913], [7.69, 5.606, 24.556], [6.398, 3.853, 24.187], [6.462, 8.338, 17.72], [9.06, 5.605, 23.085], [10.305, 5.898, 19.347], [6.583, 1.963, 14.524], [2.47, 11.019, 20.406], [-0.003, 2.104, 24.613], [8.994, 5.67, 20.911], [1.673, 2.427, 19.744], [5.251, 2.103, 24.619], [4.626, 1.159, 14.072], [3.012, 4.14, 18.196], [1.144, 10.853, 24.193], [-0.004, 5.605, 24.615], [2.397, 7.358, 22.612], [0.764, 7.724, 19.887], [4.868, 9.31, 18.941], [5.137, 3.579, 20.027], [9.437, 3.819, 16.25], [10.173, 10.854, 22.802], [7.403, 3.084, 18.791], [3.659, 2.003, 21.087], [4.921, 10.854, 22.806], [6.397, 7.353, 24.186], [2.438, 2.108, 24.57], [5.25, 9.103, 24.618], [10.169, 9.2, 18.931], [9.06, 2.105, 23.086], [8.883, 9.143, 20.937], [2.395, 3.859, 22.61], [7.648, 7.358, 22.6], [2.602, 7.203, 20.442], [1.496, 5.284, 20.198], [2.438, 9.106, 24.567], [3.81, 9.104, 23.096], [6.325, 8.963, 20.428], [7.562, 10.606, 20.494], [5.25, 5.604, 24.618], [7.69, 9.106, 24.555], [6.185, 0.637, 18.949], [2.718, 8.594, 16.858], [6.862, 4.041, 20.522], [-0.004, 9.103, 24.615], [4.921, 3.854, 22.806], [3.79, 5.684, 21.02], [6.397, 10.853, 24.188], [9.061, 9.104, 23.085], [6.255, 3.803, 13.946], [3.212, 4.631, 15.519], [3.521, 9.094, 20.887], [4.922, 7.353, 22.804], [3.808, 5.604, 23.097], [2.395, 10.86, 22.611], [9.533, 4.548, 18.093], [1.315, 6.094, 17.608], [8.616, 2.49, 14.715], [5.524, 8.778, 12.537], [1.952, 4.602, 16.872], [7.003, 10.702, 16.055], [2.904, 0.64, 13.938], [3.861, 5.753, 13.294], [8.939, 7.444, 18.849], [0.249, 5.215, 15.452], [2.508, 10.004, 15.196], [3.118, 7.203, 15.496], [0.955, 3.153, 16.669], [3.396, 10.577, 18.742], [10.311, 10.167, 12.518], [4.594, 9.382, 16.847], [9.783, 1.121, 13.786], [9.702, 6.504, 12.17], [5.515, 8.743, 14.516], [6.506, 8.978, 16.064], [9.652, 6.934, 15.544], [8.995, 1.925, 17.137], [0.63, 10.495, 20.012], [7.358, 1.656, 17.78], [10.207, 2.408, 20.001]]}, "run_times": ["melt and quench of 2 cells with the learned potential PET-MAD, 64 runs (168 atoms): 3,523 to 6,731 s each on 4 vCPUs (AMD EPYC, Intel Xeon).", "r²SCAN relaxation, 121 runs (168 atoms): 166 to 1,417 s each on 16 vCPUs (AMD EPYC, Intel Xeon).", "HSE06 single point, 3 runs (168 atoms): 482 to 1,076 s each on 16 vCPUs (AMD EPYC, Intel Xeon)."]}